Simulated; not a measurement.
{"series": "Adatoms on Rh(111) under 3% of biaxial tension", "what_changes": "the adatom", "about": "These values are gathered from the members' own records, and the series may have further members that aren't given here. A pair of members is compared in the methods that have both. The methods disagree on it if two put it in opposite orders, each by more than any stated margin, and it's otherwise too close to tell if one is within that margin. Signs are counted likewise. A percentage is null where the mean size is within the margin. Agreement between methods doesn't show that they're right.", "quantities": [{"quantity": "barrier for hopping, in the easiest direction, in eV", "methods_and_checks": ["Plane-wave PAW in the DFT code. Sites and paths were searched on a learned potential that was corrected to each member's first method, and were converged in every semilocal one, while any hybrid's values are single points. A barrier for hopping is the highest saddle on the lowest route that was found from the adatom's lowest site to a copy of it, less that site's energy. On flat faces, mostly of metals, r²SCAN+rVV10's barriers have a median error of 26% against 87 measurements, which misses our mark of 20%. No strained, capped, alloyed or partly covered metal was among them."], "members": [{"member": "Al", "note": "Its own record lists a doubt.", "PBEsol": 0.247, "r²SCAN+rVV10": 0.251, "RPBE": 0.224}, {"member": "Ti", "note": "Its own record lists a doubt.", "PBEsol": 0.312, "r²SCAN+rVV10": 0.314, "RPBE": 0.281}, {"member": "Mn", "note": "Its own record lists a doubt.", "PBEsol": 0.166, "r²SCAN+rVV10": 0.127, "RPBE": 0.132}, {"member": "Co", "note": "Its own record lists a doubt.", "PBEsol": 0.293, "r²SCAN+rVV10": 0.162, "RPBE": 0.217}, {"member": "Ni", "note": "Its own record lists a doubt.", "PBEsol": 0.22, "r²SCAN+rVV10": 0.256, "RPBE": 0.188}, {"member": "Cu", "note": "Its own record lists a doubt.", "PBEsol": 0.121, "r²SCAN+rVV10": 0.123, "RPBE": 0.102}, {"member": "Mo", "note": "Its own record lists a doubt.", "PBEsol": 0.489, "r²SCAN+rVV10": 0.473, "RPBE": 0.451}, {"member": "Ru", "note": "Its own record lists a doubt.", "PBEsol": 0.502, "r²SCAN+rVV10": 0.212, "RPBE": 0.349}, {"member": "Rh", "note": "Its own record lists a doubt.", "PBEsol": 0.342, "r²SCAN+rVV10": 0.228, "RPBE": 0.271}, {"member": "Ag", "note": "Its own record lists a doubt.", "PBEsol": 0.1, "r²SCAN+rVV10": 0.094, "RPBE": 0.075}, {"member": "Ta", "note": "Its own record lists a doubt.", "PBEsol": 0.409, "r²SCAN+rVV10": 0.417, "RPBE": 0.376}, {"member": "W", "note": "Its own record lists a doubt.", "PBEsol": 0.474, "r²SCAN+rVV10": 0.478, "RPBE": 0.433}, {"member": "Ir", "note": "Its own record lists a doubt.", "PBEsol": 0.494, "r²SCAN+rVV10": 0.255, "RPBE": 0.403}, {"member": "Pt", "note": "Its own record lists a doubt.", "PBEsol": 0.148, "r²SCAN+rVV10": 0.172, "RPBE": 0.144}, {"member": "Au", "note": "Its own record lists a doubt.", "PBEsol": 0.147, "r²SCAN+rVV10": 0.139, "RPBE": 0.115}], "agreement": {"margin": 0.02, "all methods": {"on_each_member's_sign": {"agree": 15, "disagree": 0}, "on_each_pair's_order": {"agree": 77, "disagree": 12, "too_close_to_tell": 16}}, "r²SCAN+rVV10 against PBEsol": {"on_each_member's_sign": {"agree": 15, "disagree": 0}, "on_each_pair's_order": {"agree": 77, "disagree": 12, "too_close_to_tell": 16}, "mean_difference": -0.0509, "mean_absolute_difference_as_percent_of_the_mean_size": 20.7, "mean_absolute_difference_in_changes_between_members_as_percent_of_their_mean_size": 57.1}, "RPBE against PBEsol": {"on_each_member's_sign": {"agree": 15, "disagree": 0}, "on_each_pair's_order": {"agree": 91, "disagree": 2, "too_close_to_tell": 12}, "mean_difference": -0.0469, "mean_absolute_difference_as_percent_of_the_mean_size": 15.7, "mean_absolute_difference_in_changes_between_members_as_percent_of_their_mean_size": 21.6}}}, {"quantity": "adsorption energy, in eV", "methods_and_checks": ["Plane-wave PAW in the DFT code. Sites and paths were searched on a learned potential that was corrected to each member's first method, and were converged in every semilocal one, while any hybrid's values are single points. An adsorption energy is from the clean slab and the free atom, and is negative where the atom binds. Against 26 measured adsorption energies of metal atoms, nearly all on metals, r²SCAN+rVV10's median error is 26% (0.53 eV; always guessing the measured median gives 15%), and it binds too strongly in 21. That misses our mark of 10%."], "members": [{"member": "Al", "note": "Its own record lists a doubt.", "PBEsol": -4.966, "r²SCAN+rVV10": -4.921, "RPBE": -4.134}, {"member": "Ti", "note": "Its own record lists a doubt.", "PBEsol": -7.293, "r²SCAN+rVV10": -6.344, "RPBE": -6.089}, {"member": "Mn", "note": "Its own record lists a doubt.", "PBEsol": -4.08, "r²SCAN+rVV10": -3.775, "RPBE": -3.132}, {"member": "Co", "note": "Its own record lists a doubt.", "PBEsol": -4.614, "r²SCAN+rVV10": -3.882, "RPBE": -3.354}, {"member": "Ni", "note": "Its own record lists a doubt.", "PBEsol": -4.415, "r²SCAN+rVV10": -3.86, "RPBE": -3.28}, {"member": "Cu", "note": "Its own record lists a doubt.", "PBEsol": -3.467, "r²SCAN+rVV10": -3.451, "RPBE": -2.61}, {"member": "Mo", "note": "Its own record lists a doubt.", "PBEsol": -6.052, "r²SCAN+rVV10": -4.854, "RPBE": -4.661}, {"member": "Ru", "note": "Its own record lists a doubt.", "PBEsol": -5.802, "r²SCAN+rVV10": -4.743, "RPBE": -4.275}, {"member": "Rh", "note": "Its own record lists a doubt.", "PBEsol": -5.232, "r²SCAN+rVV10": -4.331, "RPBE": -3.84}, {"member": "Ag", "note": "Its own record lists a doubt.", "PBEsol": -2.824, "r²SCAN+rVV10": -2.859, "RPBE": -1.992}, {"member": "Ta", "note": "Its own record lists a doubt.", "PBEsol": -9.017, "r²SCAN+rVV10": -8.338, "RPBE": -7.522}, {"member": "W", "note": "Its own record lists a doubt.", "PBEsol": -7.664, "r²SCAN+rVV10": -6.712, "RPBE": -6.241}, {"member": "Ir", "note": "Its own record lists a doubt.", "PBEsol": -6.314, "r²SCAN+rVV10": -5.402, "RPBE": -4.795}, {"member": "Pt", "note": "Its own record lists a doubt.", "PBEsol": -5.258, "r²SCAN+rVV10": -4.94, "RPBE": -4.065}, {"member": "Au", "note": "Its own record lists a doubt.", "PBEsol": -3.448, "r²SCAN+rVV10": -3.505, "RPBE": -2.503}], "agreement": {"margin": 0.02, "all methods": {"on_each_member's_sign": {"agree": 15, "disagree": 0}, "on_each_pair's_order": {"agree": 98, "disagree": 7}}, "r²SCAN+rVV10 against PBEsol": {"on_each_member's_sign": {"agree": 15, "disagree": 0}, "on_each_pair's_order": {"agree": 98, "disagree": 5, "too_close_to_tell": 2}, "mean_difference": 0.569, "mean_absolute_difference_as_percent_of_the_mean_size": 10.8, "mean_absolute_difference_in_changes_between_members_as_percent_of_their_mean_size": 25.7}, "RPBE against PBEsol": {"on_each_member's_sign": {"agree": 15, "disagree": 0}, "on_each_pair's_order": {"agree": 102, "disagree": 2, "too_close_to_tell": 1}, "mean_difference": 1.2, "mean_absolute_difference_as_percent_of_the_mean_size": 22.3, "mean_absolute_difference_in_changes_between_members_as_percent_of_their_mean_size": 15.3}}}]}